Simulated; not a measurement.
{"formula": "ScTaFeRu", "space_group": "P4mm", "property": "magnetic ordering temperature, exchange couplings and magnons", "method": {"name": "r²SCAN linear response, with a classical Monte Carlo", "program": "The DFT code and UppASD 6.0.2"}, "notes": ["The spins are turned slightly, with all the electrons free to relax, and the energy is mapped on E = −Σ J e·e over pairs of unit vectors, so a positive J favours parallel spins.", "The Curie–Weiss temperature is much rougher than an ordering temperature, and can have the wrong sign where couplings compete.", "A coupling's neighbours are the number of such pairs that an atom of its first site has, on average.", "The values leave out spin–orbit coupling.", "The remaining notes are on the crystal's structure and ground state.", "r²SCAN puts the magnetic metals Cr, Fe and Co too low in energy beside many of their compounds, so one that has been made can seem unstable, most of all where that element is among its competing phases.", "r²SCAN can give a metal moments that are too large, or that the real one lacks, and can choose the wrong order."], "caution": "Some of these results are doubtful; see the notes after them.", "structure": {"cell": {"a": 3.127, "c": 6.299}, "sites": [["Sc", "1a", 0, 0, 0], ["Ta", "1a", 0, 0, 0.4865], ["Fe", "1b", 0.5, 0.5, 0.2655], ["Ru", "1b", 0.5, 0.5, 0.732]], "relaxed_in": "r²SCAN", "starting_structure": "a calculated one from the Alexandria database"}, "values": {"neel_temperature_K": 254, "mean_field_temperature_K": 337, "curie_weiss_temperature_K": 278, "model_keeps_the_order": true, "magnon_bandwidth_meV": 257, "fastest_magnon_speed_km_per_s": 32, "mean_spins_by_hirshfeld_partitioning_μB": {"Fe": 1.01}, "chief_couplings": [{"pair": "Fe–Fe", "distance_Å": 3.13, "neighbours": 4, "spins": "parallel", "J_meV": 11.8}, {"pair": "Fe–Fe", "distance_Å": 4.42, "neighbours": 4, "spins": "parallel", "J_meV": -3.0}, {"pair": "Fe–Fe", "distance_Å": 6.25, "neighbours": 4, "spins": "parallel", "J_meV": 9.7}, {"pair": "Fe–Fe", "distance_Å": 6.3, "neighbours": 2, "spins": "opposed", "J_meV": -0.7}, {"pair": "Fe–Fe", "distance_Å": 7.03, "neighbours": 8, "spins": "opposed", "J_meV": -0.41}, {"pair": "Fe–Fe", "distance_Å": 9.38, "neighbours": 4, "spins": "parallel", "J_meV": 1.7}, {"pair": "Fe–Fe", "distance_Å": 12.51, "neighbours": 4, "spins": "parallel", "J_meV": 1.1}]}, "ground_state": {"method": "r²SCAN", "program": "dft", "energy_above_hull_meV_per_atom": 58, "magnetic_order": "antiferromagnetic", "kind_of_order_is_decided_in_this_method": false}, "notes_on_the_results": {"notes": ["In this calculation it is a metal. The moments on Sc (0.20 μB) and Ta (0.27 μB) count as induced, and not as spins. Induced moments are by Hirshfeld's partitioning. The spins of Fe are given the atoms' own moments, by Hirshfeld's partitioning, since the DFT code's figure for the moment that turns with each is much smaller, or of the other sign. The magnons depend on that choice, and are rough.", "All of one atom's couplings add up to: Fe +87.1 meV. In such a sum each counts as positive where it favours this order. The model fades them out between 12 and 24 Å, and each sum is of the faded ones, though the chief couplings are given whole. In the model, parallel spins lie 7.6 meV per spin above this order, with the structure held.", "Cooled in UppASD, the model ends in a spiral or canted state, 0.05 meV per spin below this order. That gain is only 0.1% of the cooled state's energy. In that state the Fe–Fe pairs at 12.60 Å that are parallel in this order have a mean cosine of +0.50, and the Fe–Fe pairs at 13.35 Å that are parallel in this order have a mean cosine of +0.50. That is so near to this order that it counts as the same. But the DFT code, with all the couplings that its k-mesh gives and none faded out, warned that the order is unstable. So it is doubtful that the order holds, though the model keeps it.", "Moments this small change their size as they turn, which the model leaves out, so the temperatures may be wrong by a factor of two or more.", "The magnons are from linear spin-wave theory without anisotropy. The long waves' speed in the slowest direction couldn't be settled. The higher magnons would be broadened by the electrons' spin flips. The model holds these small moments at a fixed size, so its magnons may be far off.", "The response is on a k-mesh of 784 points, with a smearing of 0.1 eV.", "A metal's distant couplings converge slowly. In our test on 142 metals of up to 16 atoms, by the force theorem, a k-mesh 1.5 times as fine, with the couplings faded out by 36 Å, changed the mean-field temperature by a median 1%. It changed those stiffnesses and magnon speeds that we would give as values by a median 3%, and one in ten by over 14%, and it reversed the order's stability against small turns in 9 of the metals.", "The remaining notes are on the crystal's structure and ground state.", "The magnetic order is undecided, since the lowest states are too close to rank with confidence."]}, "run_times": {"this_property": ["r²SCAN single point (8 atoms, 144 k-points, spin-polarised, light settings): 11 s on 4 vCPUs (AMD EPYC).", "r²SCAN single point with exchange couplings (8 atoms, 784 k-points, spin-polarised): 12 min on 8 vCPUs (Intel Xeon).", "UppASD, classical Heisenberg Monte Carlo temperature scan with the model's ground state and spin waves (2 spins and 950 couplings per cell, supercells of some thousands of spins): 31 min on 2 vCPUs (AMD EPYC).", "Together these used 2.7 vCPU-hours."]}}